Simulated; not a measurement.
{"formula": "Ga2S3", "space_group": "P6_1", "property": "shifts of the vibrations at Γ with pressure", "method": {"name": "harmonic modes at Γ, from force constants by perturbation theory in r²SCAN, in cells with 2% less and more volume, with the shape and atoms relaxed", "program": "The DFT code, with our own scripts for the modes and their slopes", "known_error": "In our tests on 14 insulators without moments, half of 62 measured slopes, all under 10 cm⁻¹ per GPa, were met within 0.4, and nine in ten within 1.1."}, "notes": ["A Grüneisen parameter is −d ln ν/d ln V, and a slope is that times the frequency over the bulk modulus, both at zero pressure and 0 K.", "Under 50 cm⁻¹ neither a Grüneisen parameter nor a slope counts as a value, since a small error in the forces can change them much.", "In our tests, two codes' Grüneisen parameters differed by up to 0.15 for lines above 170 cm⁻¹, and mostly by up to 0.4 for those from 90 to 150, and none under 90 was compared. For a line near 90 cm⁻¹ that pressure softens fast, they were −5.9 and −4.4.", "Polar modes are taken at their transverse frequencies.", "The remaining notes are on the crystal's structure and ground state.", "The gap in r²SCAN is typically 20 to 30% too narrow, by our tests."], "structure": {"cell": {"a": 6.477, "c": 18.14}, "sites": [["Ga", "6a", 0.0055, 0.3316, 0], ["Ga", "6a", 0.0183, 0.364, 0.6636], ["S", "6a", 0.0014, 0.3457, 0.872], ["S", "6a", 0.0149, 0.3337, 0.5363], ["S", "6a", 0.0138, 0.6744, 0.7113]], "relaxed_in": "r²SCAN", "starting_structure": "a calculated one from the Materials Cloud three-dimensional crystals database, as copied in the data set Massive Atomic Diversity"}, "values": {"highest_mode_slope_cm-1_per_GPa": 3.3, "highest_mode_gruneisen_parameter": 0.3, "least_gruneisen_parameter_of_modes_from_50_cm-1": -0.2, "modes": [{"frequency_cm-1": 45, "symmetry": "E2", "allowed_in": "Raman", "gruneisen_parameter": null, "slope_cm-1_per_GPa": null, "kinetic_energy_and_motion": "Ga 60%, S 40%"}, {"frequency_cm-1": 45, "symmetry": "A", "allowed_in": "Raman and infrared", "gruneisen_parameter": null, "slope_cm-1_per_GPa": null, "kinetic_energy_and_motion": "Ga 58%, S 42%"}, {"frequency_cm-1": 48, "symmetry": "A", "allowed_in": "Raman and infrared", "gruneisen_parameter": null, "slope_cm-1_per_GPa": null, "kinetic_energy_and_motion": "Ga 60%, S 40%"}, {"frequency_cm-1": 65, "symmetry": "B", "allowed_in": "neither Raman nor infrared", "gruneisen_parameter": -0.2, "slope_cm-1_per_GPa": -0.4, "kinetic_energy_and_motion": "Ga 67%, S 33%"}, {"frequency_cm-1": 72, "symmetry": "E1", "allowed_in": "Raman and infrared", "gruneisen_parameter": 0.1, "slope_cm-1_per_GPa": 0.2, "kinetic_energy_and_motion": "Ga 60%, S 40%"}, {"frequency_cm-1": 77, "symmetry": "B", "allowed_in": "neither Raman nor infrared", "gruneisen_parameter": 0.2, "slope_cm-1_per_GPa": 0.4, "kinetic_energy_and_motion": "Ga 65%, S 35%"}, {"frequency_cm-1": 78, "symmetry": "E2", "allowed_in": "Raman", "gruneisen_parameter": -0.1, "slope_cm-1_per_GPa": -0.2, "kinetic_energy_and_motion": "Ga 65%, S 35%"}, {"frequency_cm-1": 88, "symmetry": "A", "allowed_in": "Raman and infrared", "gruneisen_parameter": 0.3, "slope_cm-1_per_GPa": 0.8, "kinetic_energy_and_motion": "S 74%, Ga 26%"}, {"frequency_cm-1": 90, "symmetry": "E1", "allowed_in": "Raman and infrared", "gruneisen_parameter": 1.4, "slope_cm-1_per_GPa": 3.3, "kinetic_energy_and_motion": "S 57%, Ga 43%"}, {"frequency_cm-1": 104, "symmetry": "E1", "allowed_in": "Raman and infrared", "gruneisen_parameter": 0.3, "slope_cm-1_per_GPa": 0.8, "kinetic_energy_and_motion": "Ga 66%, S 34%"}, {"frequency_cm-1": 105, "symmetry": "A", "allowed_in": "Raman and infrared", "gruneisen_parameter": 0.3, "slope_cm-1_per_GPa": 0.8, "kinetic_energy_and_motion": "Ga 69%, S 31%"}, {"frequency_cm-1": 107, "symmetry": "E2", "allowed_in": "Raman", "gruneisen_parameter": 0.8, "slope_cm-1_per_GPa": 2.3, "kinetic_energy_and_motion": "Ga 53%, S 47%"}, {"frequency_cm-1": 107, "symmetry": "B", "allowed_in": "neither Raman nor infrared", "gruneisen_parameter": 0.7, "slope_cm-1_per_GPa": 2.0, "kinetic_energy_and_motion": "Ga 55%, S 45%"}, {"frequency_cm-1": 118, "symmetry": "B", "allowed_in": "neither Raman nor infrared", "gruneisen_parameter": 0.6, "slope_cm-1_per_GPa": 1.8, "kinetic_energy_and_motion": "Ga 55%, S 45%"}, {"frequency_cm-1": 126, "symmetry": "E1", "allowed_in": "Raman and infrared", "gruneisen_parameter": 0.6, "slope_cm-1_per_GPa": 2.1, "kinetic_energy_and_motion": "S 52%, Ga 48%"}, {"frequency_cm-1": 129, "symmetry": "E2", "allowed_in": "Raman", "gruneisen_parameter": 0.8, "slope_cm-1_per_GPa": 2.8, "kinetic_energy_and_motion": "Ga 55%, S 45%"}, {"frequency_cm-1": 136, "symmetry": "A", "allowed_in": "Raman and infrared", "gruneisen_parameter": 0.3, "slope_cm-1_per_GPa": 1.3, "kinetic_energy_and_motion": "Ga 67%, S 33%"}, {"frequency_cm-1": 140, "symmetry": "E2", "allowed_in": "Raman", "gruneisen_parameter": 0.3, "slope_cm-1_per_GPa": 1.2, "kinetic_energy_and_motion": "Ga 62%, S 38%"}, {"frequency_cm-1": 141, "symmetry": "B", "allowed_in": "neither Raman nor infrared", "gruneisen_parameter": 0.3, "slope_cm-1_per_GPa": 1.4, "kinetic_energy_and_motion": "Ga 53%, S 47%"}, {"frequency_cm-1": 146, "symmetry": "E1", "allowed_in": "Raman and infrared", "gruneisen_parameter": 0.3, "slope_cm-1_per_GPa": 1.2, "kinetic_energy_and_motion": "Ga 67%, S 33%"}, {"frequency_cm-1": 147, "symmetry": "E2", "allowed_in": "Raman", "gruneisen_parameter": 0.7, "slope_cm-1_per_GPa": 3.0, "kinetic_energy_and_motion": "Ga 55%, S 45%"}, {"frequency_cm-1": 150, "symmetry": "B", "allowed_in": "neither Raman nor infrared", "gruneisen_parameter": 0.7, "slope_cm-1_per_GPa": 2.9, "kinetic_energy_and_motion": "Ga 51%, S 49%"}, {"frequency_cm-1": 158, "symmetry": "E1", "allowed_in": "Raman and infrared", "gruneisen_parameter": 0.3, "slope_cm-1_per_GPa": 1.4, "kinetic_energy_and_motion": "Ga 71%, S 29%"}, {"frequency_cm-1": 159, "symmetry": "A", "allowed_in": "Raman and infrared", "gruneisen_parameter": 0.3, "slope_cm-1_per_GPa": 1.5, "kinetic_energy_and_motion": "Ga 69%, S 31%"}, {"frequency_cm-1": 166, "symmetry": "E2", "allowed_in": "Raman", "gruneisen_parameter": 0.6, "slope_cm-1_per_GPa": 2.8, "kinetic_energy_and_motion": "Ga 54%, S 46%"}, {"frequency_cm-1": 173, "symmetry": "B", "allowed_in": "neither Raman nor infrared", "gruneisen_parameter": 0.87, "slope_cm-1_per_GPa": 4.1, "kinetic_energy_and_motion": "S 55%, Ga 45%"}, {"frequency_cm-1": 225, "symmetry": "E1", "allowed_in": "Raman and infrared", "gruneisen_parameter": 1.42, "slope_cm-1_per_GPa": 8.8, "kinetic_energy_and_motion": "S 85%"}, {"frequency_cm-1": 227, "symmetry": "A", "allowed_in": "Raman and infrared", "gruneisen_parameter": 1.53, "slope_cm-1_per_GPa": 9.5, "kinetic_energy_and_motion": "S 85%"}, {"frequency_cm-1": 245, "symmetry": "E2", "allowed_in": "Raman", "gruneisen_parameter": 1.14, "slope_cm-1_per_GPa": 7.7, "kinetic_energy_and_motion": "S 61%, Ga 39%"}, {"frequency_cm-1": 263, "symmetry": "B", "allowed_in": "neither Raman nor infrared", "gruneisen_parameter": 1.01, "slope_cm-1_per_GPa": 7.2, "kinetic_energy_and_motion": "Ga 59%, S 41%"}, {"frequency_cm-1": 272, "symmetry": "E2", "allowed_in": "Raman", "gruneisen_parameter": 1.03, "slope_cm-1_per_GPa": 7.7, "kinetic_energy_and_motion": "S 57%, Ga 43%"}, {"frequency_cm-1": 275, "symmetry": "E1", "allowed_in": "Raman and infrared", "gruneisen_parameter": 1.03, "slope_cm-1_per_GPa": 7.7, "kinetic_energy_and_motion": "S 58%, Ga 42%"}, {"frequency_cm-1": 277, "symmetry": "B", "allowed_in": "neither Raman nor infrared", "gruneisen_parameter": 0.93, "slope_cm-1_per_GPa": 7.1, "kinetic_energy_and_motion": "S 50%, Ga 50%; stretches Ga–S"}, {"frequency_cm-1": 280, "symmetry": "A", "allowed_in": "Raman and infrared", "gruneisen_parameter": 0.96, "slope_cm-1_per_GPa": 7.4, "kinetic_energy_and_motion": "S 54%, Ga 46%"}, {"frequency_cm-1": 301, "symmetry": "A", "allowed_in": "Raman and infrared", "gruneisen_parameter": 0.5, "slope_cm-1_per_GPa": 4.2, "kinetic_energy_and_motion": "S 74%, Ga 26%; stretches Ga–S"}, {"frequency_cm-1": 316, "symmetry": "B", "allowed_in": "neither Raman nor infrared", "gruneisen_parameter": 0.66, "slope_cm-1_per_GPa": 5.7, "kinetic_energy_and_motion": "S 82%, Ga 18%; stretches Ga–S"}, {"frequency_cm-1": 320, "symmetry": "E2", "allowed_in": "Raman", "gruneisen_parameter": 0.66, "slope_cm-1_per_GPa": 5.8, "kinetic_energy_and_motion": "S 83%, Ga 17%; stretches Ga–S"}, {"frequency_cm-1": 321, "symmetry": "A", "allowed_in": "Raman and infrared", "gruneisen_parameter": 0.72, "slope_cm-1_per_GPa": 6.3, "kinetic_energy_and_motion": "S 83%, Ga 17%; stretches Ga–S"}, {"frequency_cm-1": 323, "symmetry": "E1", "allowed_in": "Raman and infrared", "gruneisen_parameter": 0.64, "slope_cm-1_per_GPa": 5.7, "kinetic_energy_and_motion": "S 79%, Ga 21%; stretches Ga–S"}, {"frequency_cm-1": 325, "symmetry": "E1", "allowed_in": "Raman and infrared", "gruneisen_parameter": 0.61, "slope_cm-1_per_GPa": 5.5, "kinetic_energy_and_motion": "S 82%, Ga 18%; stretches Ga–S"}, {"frequency_cm-1": 331, "symmetry": "A", "allowed_in": "Raman and infrared", "gruneisen_parameter": 0.55, "slope_cm-1_per_GPa": 5.0, "kinetic_energy_and_motion": "S 75%, Ga 25%; stretches Ga–S"}, {"frequency_cm-1": 331, "symmetry": "E2", "allowed_in": "Raman", "gruneisen_parameter": 0.61, "slope_cm-1_per_GPa": 5.5, "kinetic_energy_and_motion": "S 83%, Ga 17%; stretches Ga–S"}, {"frequency_cm-1": 333, "symmetry": "B", "allowed_in": "neither Raman nor infrared", "gruneisen_parameter": 0.7, "slope_cm-1_per_GPa": 6.4, "kinetic_energy_and_motion": "S 81%, Ga 19%; stretches Ga–S"}, {"frequency_cm-1": 343, "symmetry": "B", "allowed_in": "neither Raman nor infrared", "gruneisen_parameter": 0.4, "slope_cm-1_per_GPa": 3.8, "kinetic_energy_and_motion": "S 90%; stretches Ga–S"}, {"frequency_cm-1": 343, "symmetry": "E2", "allowed_in": "Raman", "gruneisen_parameter": 0.48, "slope_cm-1_per_GPa": 4.5, "kinetic_energy_and_motion": "S 87%; stretches Ga–S"}, {"frequency_cm-1": 346, "symmetry": "E1", "allowed_in": "Raman and infrared", "gruneisen_parameter": 0.46, "slope_cm-1_per_GPa": 4.3, "kinetic_energy_and_motion": "S 87%; stretches Ga–S"}, {"frequency_cm-1": 347, "symmetry": "B", "allowed_in": "neither Raman nor infrared", "gruneisen_parameter": 0.54, "slope_cm-1_per_GPa": 5.2, "kinetic_energy_and_motion": "S 96%; stretches Ga–S"}, {"frequency_cm-1": 352, "symmetry": "A", "allowed_in": "Raman and infrared", "gruneisen_parameter": 0.43, "slope_cm-1_per_GPa": 4.1, "kinetic_energy_and_motion": "S 92%; stretches Ga–S"}, {"frequency_cm-1": 356, "symmetry": "E2", "allowed_in": "Raman", "gruneisen_parameter": 0.46, "slope_cm-1_per_GPa": 4.5, "kinetic_energy_and_motion": "S 86%; stretches Ga–S"}, {"frequency_cm-1": 364, "symmetry": "E1", "allowed_in": "Raman and infrared", "gruneisen_parameter": 0.48, "slope_cm-1_per_GPa": 4.8, "kinetic_energy_and_motion": "S 80%, Ga 20%; stretches Ga–S"}, {"frequency_cm-1": 383, "symmetry": "A", "allowed_in": "Raman and infrared", "gruneisen_parameter": 0.6, "slope_cm-1_per_GPa": 6.3, "kinetic_energy_and_motion": "S 64%, Ga 36%; stretches Ga–S"}, {"frequency_cm-1": 384, "symmetry": "B", "allowed_in": "neither Raman nor infrared", "gruneisen_parameter": 0.61, "slope_cm-1_per_GPa": 6.5, "kinetic_energy_and_motion": "S 69%, Ga 31%; stretches Ga–S"}, {"frequency_cm-1": 385, "symmetry": "E2", "allowed_in": "Raman", "gruneisen_parameter": 0.6, "slope_cm-1_per_GPa": 6.4, "kinetic_energy_and_motion": "S 68%, Ga 32%; stretches Ga–S"}, {"frequency_cm-1": 389, "symmetry": "E1", "allowed_in": "Raman and infrared", "gruneisen_parameter": 0.52, "slope_cm-1_per_GPa": 5.6, "kinetic_energy_and_motion": "S 63%, Ga 37%; stretches Ga–S"}, {"frequency_cm-1": 404, "symmetry": "A", "allowed_in": "Raman and infrared", "gruneisen_parameter": 0.31, "slope_cm-1_per_GPa": 3.4, "kinetic_energy_and_motion": "S 79%, Ga 21%; stretches Ga–S"}, {"frequency_cm-1": 405, "symmetry": "B", "allowed_in": "neither Raman nor infrared", "gruneisen_parameter": 0.3, "slope_cm-1_per_GPa": 3.3, "kinetic_energy_and_motion": "S 80%, Ga 20%; stretches Ga–S"}, {"frequency_cm-1": 405, "symmetry": "E1", "allowed_in": "Raman and infrared", "gruneisen_parameter": 0.3, "slope_cm-1_per_GPa": 3.4, "kinetic_energy_and_motion": "S 80%, Ga 20%; stretches Ga–S"}, {"frequency_cm-1": 405, "symmetry": "E2", "allowed_in": "Raman", "gruneisen_parameter": 0.3, "slope_cm-1_per_GPa": 3.3, "kinetic_energy_and_motion": "S 80%, Ga 20%; stretches Ga–S"}], "bulk_modulus_GPa": 36, "percent_change_of_axes_for_1_percent_of_volume": {"a": 0.41, "c": 0.18}}, "measured": ["Measured on Ga2S3 (Cc): bulk modulus 49 GPa (powder, high-pressure X-ray diffraction data of Lai et al.).", "Measured on Ga2S3 (Cc): bulk modulus 47 GPa (powder, high-pressure X-ray diffraction)."], "ground_state": {"method": "r²SCAN", "program": "dft", "energy_above_hull_meV_per_atom": 0, "magnetic_order": "none"}, "notes_on_the_results": {"notes": ["A separate calculation of its harmonic spectrum, by frozen waves, found no imaginary mode at its own wavevectors."]}, "run_times": {"this_property": ["r²SCAN relaxation in a fixed cell, 5 runs (30 atoms, 72 k-points): from 19 s (1 step) to 45 s (5 steps) on 16 vCPUs (AMD EPYC), summing to 2.8 min.", "r²SCAN DFPT Γ-point phonons with their ground state, 3 runs (30 atoms, 50 k-points): 2.9 to 3.2 min each on 16 vCPUs (AMD EPYC), summing to 9.1 min.", "Together these used 3.2 vCPU-hours."]}}